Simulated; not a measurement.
{"formula": "Ni3AuAs8", "space_group": "R-3", "property": "Bader charges", "method": {"name": "r²SCAN, with Bader's analysis of the density", "program": "our DFT code", "known_error": "In our tests on over 100 crystals, our DFT code's and VASP's mean charges of an element differed by 0.01 e in the median, and by about 0.3 e at most, in perchlorates, where our DFT code's match a calculation with all the electrons."}, "notes": ["Sites are numbered by element in the order of the structure's list, and are given only where an element's atoms differ by 0.05 e or more.", "A Bader charge is not an oxidation state: in a salt it's usually smaller, and in an alloy it also counts how the atoms share the space.", "Our own script averages the atoms' charges, and gives any maximum of the density on a bond between two like atoms of a non-metal or metalloid to those atoms.", "Electrons between the atoms, as in an electride, count as an atom's unless the density has a maximum there.", "The values leave out spin–orbit coupling."], "values": {"mean_charges_e": {"Ni": 0.12, "Au": -0.3, "As": -0.01}, "charges_of_unlike_sites_e": {"As1": -0.07, "As2": 0.02}, "mean_basin_volumes_Å3": {"Ni": 11.8, "Au": 19.6, "As": 18.3}}, "structure": {"cell": {"a": 8.307, "c": 10.123}, "sites": [["Ni", "9d", 0.5, 0, 0.5], ["Au", "3b", 0, 0, 0.5], ["As", "6c", 0, 0, 0.1218], ["As", "18f", 0.005, 0.2663, 0.367]], "relaxed_in": "r²SCAN", "starting_structure": "a calculated one, made by putting other elements into a structure from the Materials Project or the Crystallography Open Database and relaxing it with the learned potential PET-OMat"}, "ground_state": {"method": "r²SCAN", "program": "our DFT code", "energy_above_hull_meV_per_atom": 20, "magnetic_order": "none"}, "run_times": {"this_property": ["Our DFT code, r²SCAN single point with Bader charges (12 atoms, 432 k-points): 19 s on 16 vCPUs (AMD EPYC)."]}}